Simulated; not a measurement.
{"formula": "Ba3ZrP3", "space_group": "Cmce", "property": "band gap", "method": {"name": "HSE06, without phonons or spin–orbit coupling, but for the values that name the coupling", "program": "dft", "known_error": "In our tests on 27 semiconductors to which it gave under 1 eV, HSE06 missed the measured gap by 0.2 eV on average."}, "notes": ["HSE06's band edges were sought on its k-mesh, at points where the ground state's bands lie at or near their edges, and where its own levels pointed to a narrower gap. So a place that symmetry doesn't fix is usually taken from those bands, and is only rough.", "The change that spin–orbit coupling makes to the gap is from HSE06 made self-consistent with it.", "Coordinates of k are in the reciprocal axes of the conventional cell."], "structure": {"cell": {"a": 19.371, "b": 7.102, "c": 13.057}, "sites": [["Ba", "8f", 0, 0.1486, 0.1617], ["Ba", "16g", 0.1761, 0.1622, 0.866], ["Zr", "8d", 0.4141, 0, 0], ["P", "8f", 0, 0.2147, 0.4051], ["P", "16g", 0.158, 0.201, 0.6201]], "relaxed_in": "r²SCAN+rVV10", "starting_structure": "a calculated one from the Alexandria database"}, "values": {"band_gap_eV": 0.27, "gap_type": "indirect", "valence_top_at": "near k = (1, 0.4, 0)", "conduction_bottom_at": "near k = (1, 0.09, 0)", "least_direct_gap_eV": 0.33, "least_direct_gap_at": "near k = (1, 0.2, 0)", "band_gap_with_spin_orbit_eV": 0.27, "least_direct_gap_with_spin_orbit_eV": 0.33}, "ground_state": {"method": "r²SCAN+rVV10", "program": "dft", "energy_above_hull_meV_per_atom": 73, "band_gap_eV": 0.0, "magnetic_order": "none"}, "notes_on_the_results": {"notes": ["At their nearest, the two edges' k-points lie 0.28 Å⁻¹ apart.", "The remaining notes are on the crystal's structure and ground state.", "The ground state's Fermi level lies about 0.4 eV above a gap of about 1.0 eV, with 4 electrons between them for every 28 atoms."]}, "run_times": {"this_property": ["HSE06 single point with band energies, 6 runs (28 atoms): from 42 s (12 k-points, bands at 7 k-points) to 68 s (12 k-points, bands at 8 k-points) on 32 vCPUs (Intel Xeon), summing to 5.6 min.", "r²SCAN+SOC single point with band energies (28 atoms, 45 k-points, with a search for the band edges over many further k-points): 84 s on 16 vCPUs (AMD EPYC).", "HSE06+SOC single point with band energies, 3 runs (28 atoms, 12 k-points): from 16 min (bands at 5 k-points) to 21 min (bands at 7 k-points) on 8 vCPUs (Intel Xeon), summing to 56 min.", "r²SCAN single point (28 atoms, 12 k-points): 23 s on 4 vCPUs (Intel Xeon).", "r²SCAN single point (28 atoms, 120 k-points): 40 s on 16 vCPUs (Intel Xeon).", "r²SCAN single point with band energies, 2 runs (28 atoms, 48 k-points): 38 s (bands at 18 k-points) and 46 s (bands at 72 k-points) on 16 vCPUs (Intel Xeon).", "Together these used 11 vCPU-hours."]}}